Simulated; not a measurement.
{"formula": "NaMn2Cr3S8", "space_group": "R3m", "property": "refractive index and optical absorption", "method": {"name": "r²SCAN by independent particles, moved to HSE06's gap, without excitons, local fields, phonons or spin–orbit coupling", "program": "dft", "known_error": "We have no test on magnets, and in our tests on 54 other crystals with direct gaps over 1.2 eV, it missed the refractive index measured below the gap by 3% on average."}, "notes": ["HSE06 can open a false gap in a magnetic chalcogenide, pnictide or intermetallic compound of V, Cr, Fe, Co or Ni that is really a metal, or make a real gap far too wide: in one of our tests three times the measured one.", "The onsets share the error of HSE06's gap. In our tests on 44 magnetic insulators of 3d metals, HSE06 missed the measured gap, mostly an edge of absorption, by 0.7 eV on average, and was usually too wide.", "Coordinates of k are in the reciprocal axes of the conventional cell.", "The remaining notes are on the crystal's structure and ground state.", "r²SCAN can choose the wrong magnetic order, or give one to a crystal that really has none."], "caution": "Some of these results are doubtful; see the notes after them.", "values": {"refractive_index_at_long_wavelengths": 2.96, "electronic_permittivity": 8.74, "refractive_index_at_589_nm": 3.15, "refractive_index_at_589_nm_by_polarisation": {"across c": 3.22, "along c": 3.1}, "birefringence_at_long_wavelengths": 0.156, "birefringence_at_589_nm": 0.119, "abbe_number": null, "onset_of_direct_absorption_at_1_per_μm_eV": 1.27, "onset_above_band_gap_eV": 0.8, "onset_of_direct_absorption_at_10_per_μm_eV": 1.91, "direct_absorption_at_589_nm_per_μm": 16, "efficiency_of_an_ideal_solar_cell_0.5_μm_thick_by_direct_absorption_percent": 7.1}, "structure": {"cell": {"a": 7.228, "c": 17.616}, "sites": [["Na", "3a", 0, 0, 0], ["Mn", "3a", 0, 0, 0.2514], ["Mn", "3a", 0, 0, 0.6256], ["Cr", "9b", 0.1693, 0.8307, 0.4574], ["S", "3a", 0, 0, 0.3863], ["S", "3a", 0, 0, 0.858], ["S", "9b", 0.142, 0.858, 0.7118], ["S", "9b", 0.1822, 0.8178, 0.2049]], "relaxed_in": "r²SCAN", "starting_structure": "a calculated one from the Alexandria database"}, "ground_state": {"method": "r²SCAN", "program": "dft", "energy_above_hull_meV_per_atom": 56, "magnetic_order": "ferrimagnetic", "kind_of_order_is_decided_in_this_method": false}, "notes_on_the_results": {"notes": ["Every transition is moved up by 0.61 eV, which makes the least direct gap 1.13 eV, as in HSE06. The band gap in HSE06 is 0.47 eV, and without a phonon or the flip of a spin nothing is absorbed between the two.", "The transition across r²SCAN's least direct gap, at the zone-boundary point k = (0, 0.5, 1), is weak: its Kane energy 2|p|²/m is 0.07 eV, as a mean over polarisations (0.10 across c and 0.00 along c). The first transition at that point whose mean Kane energy is 1 eV or more lies 2.13 eV higher.", "Some polarisation reaches 1 per μm at 1.22 eV, and at 1.36 eV all of them do, a spread of 0.14 eV. By axis, it is first reached at 1.22 eV across c and 1.36 eV along c.", "Up to 8 eV, the mean ε₂, smoothed by 0.1 eV, has peaks of 4.6 at 2.1 eV, 8.8 at 3.2 eV and 8.1 at 4.8 eV.", "Light of 589 nm lies above the direct gap, so the index there is the real part of a complex one, which we haven't tested and which can change fast with the wavelength. The mean index doesn't rise from 656 nm to 486, where it is 3.36 and 3.13, so it has no Abbe number.", "Sunlight (AM1.5G) offers 66.8 mA/cm² above the band gap of 0.47 eV, of which a film 500 nm thick on a mirror, with no reflection at its front, absorbs 38.9 by direct transitions. With only the radiative loss of a perfect absorber with that gap, a film's efficiency would be 7.1%. That is as uncertain as the absorption near the edge.", "The shift exceeds the gap that it corrects, so the strength of the absorption near the edge is uncertain. Where that absorption is strong, the index is uncertain too, even at long wavelengths. In a magnet one shift for all transitions is crude, and those within an ion's own shell, which colour many such crystals, are missing.", "The remaining notes are on the crystal's structure and ground state.", "Calculated moments can open a gap as narrow as this crystal's in one that is really a metal, as r²SCAN's do in TaSe₂, though a real gap may also be wider."]}, "run_times": {"this_property": ["HSE06 single point with band energies, 2 runs (14 atoms, 3×3×3 k-mesh, bands at 2 k-points, spin-polarised): 42 to 97 s each on 16 vCPUs (Intel Xeon).", "PBEsol+U single point, 6 runs (14 atoms, 2×2×2 k-mesh, spin-polarised): 9 to 15 s each on 4 vCPUs (Intel Xeon), summing to 75 s.", "PBEsol+U search for the lowest filling of the orbitals (14 atoms, 2×2×2 k-mesh, spin-polarised, light settings): 34 s on 4 vCPUs (Intel Xeon).", "r²SCAN single point with independent-particle optics (14 atoms, 196 k-points, 98-point k-mesh for the optics, 146 bands, k·p interpolation between the k-points, spin-polarised): 70 s on 16 vCPUs (Intel Xeon).", "r²SCAN single point with independent-particle optics (14 atoms, 196 k-points, 1 k-point for the optics, 45 empty bands, spin-polarised): 87 s on 16 vCPUs (Intel Xeon).", "Together these used 86 vCPU-minutes."]}}